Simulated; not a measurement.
{"formula": "Y6PtSe3S2", "space_group": "C2/m", "property": "orbital make-up of the electronic states", "method": {"name": "r²SCAN, with Löwdin's projections of the states", "program": "our DFT code", "known_error": "In our tests on 61 crystals, our DFT code and VASP agreed within 0.05 eV on a centre and 1 point on a share nine times in ten, but another choice of orbitals often changes a share by 10 to 60% of itself, and typically moves a centre by 0.1 eV, or by 0.3 for an early metal's d and 0.7 for a metal's p."}, "notes": ["Our DFT code projects the states on free atoms' orbitals, made orthogonal by Löwdin's method, and our own script averages over energy, so counts and shares are approximate.", "A shell's centre is the mean energy of the middle 80% of its filled states, over all its element's atoms, and its marks are the means around their 10% and 90% points. Its count includes its share of the bonds, so a formally empty shell has one too.", "Energies are from the Fermi level, and states are counted down to −12 eV, or −17 for Y 4d, Se 4p and S 3p. A shell may have gaps between its marks, so its centre is a mean and needn't be a level. Weight in a distant band can pull a mark far out, and the centre too.", "Densities of states are of both spins, and are converged to about 5%, except beside narrow peaks and in dips. Those at the Fermi level are averaged over about 0.1 eV, so beside a steep edge they take in its tail.", "The rest of the states lies in shells that aren't named, such as most elements' outer s, or in no orbital, as between the atoms. Most metals' empty p shells aren't projected on, so their neighbours' counts and shares take in part of that weight.", "The d shell of Y is wide enough to take in part of the neighbours' states, so its weight in the filled states and at the Fermi level can be too high.", "These states are calculated without spin–orbit coupling, which would split Pt 5d and Se 4p."], "structure": {"cell": {"a": 17.741, "b": 3.974, "c": 8.176, "beta": 103.77}, "sites": [["Y", "4i", 0.1635, 0, 0.0931], ["Y", "4i", 0.1702, 0, 0.5724], ["Y", "4i", 0.4974, 0, 0.7639], ["Pt", "2a", 0, 0, 0], ["Se", "2c", 0, 0, 0.5], ["Se", "4i", 0.3306, 0, 0.1697], ["S", "4i", 0.3309, 0, 0.6627]], "relaxed_in": "r²SCAN", "starting_structure": "a calculated one from the Alexandria database"}, "values": {"filled_shells": {"Y 4d": {"electrons_per_atom": 2.1, "centre_eV": null, "lower_mark_eV": null, "upper_mark_eV": -0.3}, "Pt 5d": {"electrons_per_atom": 8.9, "centre_eV": -3.81, "lower_mark_eV": -4.6, "upper_mark_eV": -3.4}, "Se 4p": {"electrons_per_atom": 4.7, "centre_eV": -4.81, "lower_mark_eV": -6.0, "upper_mark_eV": -3.7}, "S 3p": {"electrons_per_atom": 4.7, "centre_eV": -5.45, "lower_mark_eV": -6.4, "upper_mark_eV": -4.4}}, "states_at_the_fermi_level_per_eV_per_atom": 0.45, "mean_states_per_eV_per_atom_in_ranges_from_the_fermi_level": {"−1.5 to 0 eV": 0.33, "−0.3 to 0 eV": 0.43, "0 to 0.3 eV": 0.47, "0 to 1.5 eV": 0.53}, "shares_at_the_fermi_level_percent": {"Y 4d": 76, "Se 4p": 5, "Pt 5d": 2, "S 3p": 2, "the rest": 15}, "states_at_the_fermi_level_per_eV_per_atom_of_its_element": {"Y 4d": 0.69, "Pt 5d": 0.11, "Se 4p": 0.093, "S 3p": 0.047}}, "ground_state": {"method": "r²SCAN", "program": "our DFT code", "energy_above_hull_meV_per_atom": 14, "magnetic_order": "none"}, "notes_on_the_results": {"notes": ["Part of Y 4d lies far down, among the s bands, which pull its lower mark down to −9.7 eV, and can pull its centre too, which comes out at −3.49 eV, so neither is given as a value.", "Within 1.5 eV of the Fermi level the density of states, per eV and atom and averaged over about 0.1 eV, is highest (0.77) at the upper end of that range. Within 1.5 eV of the Fermi level it is lowest (0.018) at the lower end of that range."]}, "run_times": {"this_property": ["Our DFT code, r²SCAN single point with density of states (12 atoms, 405 k-points, 2,601-point k-mesh for the density of states): 95 s on 16 vCPUs (AMD EPYC)."]}}